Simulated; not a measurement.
{"formula": "Ag2InBS4", "space_group": "I-4", "property": "point defect", "of": {"defect": "B vacancy"}, "method": {"name": "r²SCAN supercell at one k-point, searched from several starting structures in PBEsol, corrected for its size, and set against HSE06's band edges", "program": "VASP 6.6.1, with our DFT code for the band edges and the permittivity, and pydefect 0.10.1 for the correction"}, "notes": ["Charges from +1 to −3 were calculated, in a supercell of 48 atoms whose images lie 10.3 Å apart. There, at one mean-value k-point, away from Γ, VASP relaxed 27 defect structures with PBEsol, and then, with r²SCAN, the best at each charge that the defect held. A relaxation stops, often at its first step in the second functional, once it is predicted to gain under 4 meV more in the first or 8 meV in the second, and that gain is counted. One that runs out of steps may have up to 50 meV left. The size correction (after Kumagai and Oba) uses a static permittivity of 9.6 to 10.1 by axis.", "The remaining notes are on the crystal's structure and ground state.", "r²SCAN puts Cu's and Ag's filled d levels too high, so such a compound's gap is typically 0.6 to 1.1 eV too narrow, and can close."], "caution": "Some of these results are doubtful; see the notes after them.", "values": {"stable_charges": null, "transition_levels": null, "formation_energy_with_fermi_level_at_valence_band_top_eV": null, "formation_energy_with_fermi_level_in_mid_gap_eV": null}, "structure": {"cell": {"a": 5.657, "c": 10.108}, "sites": [["Ag", "2a", 0, 0, 0], ["Ag", "2c", 0, 0.5, 0.25], ["In", "2b", 0, 0, 0.5], ["B", "2d", 0, 0.5, 0.75], ["S", "8g", 0.1993, 0.2954, 0.6437]], "relaxed_in": "r²SCAN", "starting_structure": "a calculated one, made by putting other elements into a structure from the Materials Project or the Crystallography Open Database and relaxing it with the learned potential PET-OMat"}, "ground_state": {"method": "r²SCAN", "program": "our DFT code", "energy_above_hull_meV_per_atom": 23, "magnetic_order": "none"}, "notes_on_the_results": {"notes": ["The band edges are HSE06's, by our DFT code, 2.1 eV apart. Aligned by the mean electrostatic potential, HSE06's valence-band top lies 0.50 eV below r²SCAN's, and its conduction-band bottom 0.19 eV above r²SCAN's, whose gap is 1.46 eV with the supercell's settings. Unless it is said below, a deep level stays put while those edges move, so its depth changes by that edge's shift.", "The defect's levels aren't settled, since at a charge of +1 the whole cell rearranged. Started from the same rearrangement, the perfect supercell gains nothing that matters in PBEsol, so the rearrangement is the defect's own, and reaches too far for this cell.", "The study goes on without counting those runs of the defect, so none of the numbers below is settled. As the Fermi level rises through the gap, the defect's charge goes from 0 to −1, then −2, then −3. (0/−1) lies 0.86 eV above the valence-band top and 1.29 eV below the conduction-band bottom. (−1/−2) lies 1.30 eV above the valence-band top and 0.85 eV below the conduction-band bottom. (−2/−3) lies 1.57 eV above the valence-band top and 0.58 eV below the conduction-band bottom. But one of the defect's orbitals is on the border between those that move with their band edge and those that don't, which leaves its donor level (between 1.73 and 2.15 eV below the conduction-band bottom) and its acceptor level (between 0.42 and 0.86 eV above the valence-band top) unsettled.", "At a charge of −3, its 4 nearest S (at first 1.94 Å away) move about 0.1 Å outwards. At a charge of −2, with one unpaired electron and 42% of the atoms' spin on three S and two Ag, its 4 nearest S (at first 1.94 Å away) move about 0.1 Å outwards. At a charge of −1, its 4 nearest S (at first 1.94 Å away) move by up to 0.2 Å outwards and 0.3 Å inwards, and two S have formed a bond of 2.12 Å. At a charge of 0, with one unpaired electron and 63% of the atoms' spin on three S and three Ag, its 4 nearest S (at first 1.94 Å away) move by up to 0.2 Å outwards and 0.2 Å inwards, and two S have formed a bond of 2.12 Å.", "Formation energy, not settled: 2.05 eV with the Fermi level in mid-gap (2.26 eV at the valence-band top and −0.45 eV at the conduction-band bottom), under the conditions of growth that favour the defect most, with a chemical potential, counted from the element at 0 K, of −1.01 eV for B, in equilibrium with solid AgBS₂ (structure by analogy), solid BS₂ and solid Ag₃BS₃ (structure by analogy). Under the conditions that favour it least, it costs 0.47 eV more. Where the energy is below zero, the defect would form until it had moved the Fermi level. These energies put the crystal 23 meV per atom above its competing phases of other formulas, which is within the functional's error, so it is taken as level with them, which narrows the chemical potentials' range or fixes them.", "At a charge of 0 the defect can capture an electron from the conduction-band bottom, which frees 1.29 eV. Its luminescence isn't settled, since its level (0/−1) turns on whether one of its orbitals moves with a band edge, which is in doubt, so these numbers are only for information. The atoms then move, by 4.2 amu^½ Å in mass-weighted distance, and give 0.14 eV to phonons, so the emission peaks at 1.15 eV. Of that relaxation, 0.07 eV is the correction for the cell's size, mostly for the ions' polarisation beyond it. The motion and its forces are only those within the cell. They relax too little within the cell for the phonons' energy to be told from noise, but by a classical estimate the band is 0.20 eV wide at half its height at 300 K. As it came, that energy is 33 meV, for a Huang–Rhys factor of 4.2, which is only for information. The two states' parabolas cross 2.4 eV up, which is the classical barrier to capture without light. Any error in HSE06's gap passes into these energies.", "At a charge of +1 at least one starting structure didn't settle, or rearranged the whole cell, and is left out. At a charge of −1 or above, the vacancy's holes can bond the anions around it in many ways. So further starting structures brought those anions together, or moved one towards the empty site. The most promising new structures, if any, were also relaxed in r²SCAN, and count where it finds them clearly lower. A still lower one isn't ruled out.", "These further numbers aren't settled. Another state at a charge of +1 isn't counted, since the whole cell rearranged. If it is counted, then by r²SCAN's own states, at +1, 0, −1, −2 and −3, (+1/0) lies 0.28 eV above the valence-band top."], "on_the_method": {"known_error": "This sort of defect wasn't checked systematically, but donors' levels deeper than 0.1 eV were 0.4 eV from measured ones on average, and anion vacancies' 0.6 eV; formation energies were 0.5 eV off for Schottky and Frenkel pairs, nearly all in halides, and a like calculation of neutral oxygen vacancies was 0.8 eV off."}}, "run_times": {"this_property": ["Our DFT code, r²SCAN single point (8 atoms, 4×4×4 k-mesh): 4 s on 4 vCPUs (AMD EPYC 9R45).", "Our DFT code, HSE06 single point with band energies (8 atoms, 5×5×5 k-mesh, bands at 2 k-points): 61 s on 16 vCPUs (AMD EPYC).", "Our DFT code, r²SCAN single point with band energies (8 atoms, 5×5×5 k-mesh, bands at 4 k-points): 8 s on 4 vCPUs (AMD EPYC).", "Our DFT code, r²SCAN DFPT Γ-point phonons, permittivity and Born charges with their ground state (8 atoms, 5×5×5 k-mesh, further k-points of its own for the field's response): 37 s on 16 vCPUs (AMD EPYC).", "pydefect, finite-size charge corrections, 35 runs: 2 to 4 s each on 4 vCPUs, summing to 87 s.", "Its runs, timed or not, include those on the perfect crystal, and any on an element, but not those behind its hull of competing phases."]}}